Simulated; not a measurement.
{"formula": "Ba6BiP2I3", "space_group": "C2/m", "property": "orbital make-up of the electronic states", "method": {"name": "r²SCAN+rVV10, with Löwdin's projections of the states", "program": "our DFT code", "known_error": "In our tests on 61 crystals, our DFT code and VASP agreed within 0.05 eV on a centre and 1 point on a share nine times in ten, but another choice of orbitals often changes a share by 10 to 60% of itself, and typically moves a centre by 0.1 eV, or by 0.3 for an early metal's d and 0.7 for a metal's p."}, "notes": ["Our DFT code projects the states on free atoms' orbitals, made orthogonal by Löwdin's method, and our own script averages over energy, so counts and shares are approximate.", "A shell's centre is the mean energy of the middle 80% of its filled states, over all its element's atoms, and its marks are the means around their 10% and 90% points. Its count includes its share of the bonds, so a formally empty shell has one too.", "Energies are from the valence-band top, and states are counted down to −17 eV. A shell may have gaps between its marks, so its centre is a mean and needn't be a level. Weight in a distant band can pull a mark far out, and the centre too.", "The shares of the highest filled and the lowest empty state are means over any states that are degenerate with them. Those within 0.3 eV can differ, since a flatter band nearby can outweigh that state.", "The rest of the states lies in shells that aren't named, such as most elements' outer s, or in no orbital, as between the atoms. Most metals' empty p shells aren't projected on, so their neighbours' counts and shares take in part of that weight.", "The empty d shell of Ba is projected on for the shares, and not for the counts.", "The d shell of Ba is wide enough to take in part of the neighbours' states, so its weight in the filled states can be too high.", "These states are calculated without spin–orbit coupling, which would split Ba 5p, Bi 6p and I 5p.", "The remaining notes are on the crystal's structure and ground state.", "Without spin–orbit coupling, the gap in r²SCAN+rVV10 of a compound of Pb, Bi or Po can be far wider than the real one, as it is in PbTe and Bi₂Te₃.", "With spin–orbit coupling a gap in r²SCAN+rVV10 is usually too narrow, so it needn't be nearer the real one than the gap without."], "structure": {"cell": {"a": 21.624, "b": 4.845, "c": 9.98, "beta": 105.34}, "sites": [["Ba", "4i", 0.1641, 0, 0.1202], ["Ba", "4i", 0.1782, 0, 0.5566], ["Ba", "4i", 0.4846, 0, 0.7558], ["Bi", "2a", 0, 0, 0], ["P", "4i", 0.3307, 0, 0.6614], ["I", "2c", 0, 0, 0.5], ["I", "4i", 0.3359, 0, 0.1682]], "relaxed_in": "r²SCAN+rVV10", "starting_structure": "a calculated one from the Alexandria database"}, "values": {"filled_shells": {"Ba 5p": {"electrons_per_atom": 6.0, "centre_eV": -13.48, "lower_mark_eV": -13.8, "upper_mark_eV": -13.2}, "Bi 6s": {"electrons_per_atom": 1.8, "centre_eV": -9.16, "lower_mark_eV": -10.2, "upper_mark_eV": -9.1}, "Bi 6p": {"electrons_per_atom": 5.0, "centre_eV": -0.65, "lower_mark_eV": -1.6, "upper_mark_eV": -0.3}, "P 3p": {"electrons_per_atom": 5.0, "centre_eV": -0.97, "lower_mark_eV": -1.4, "upper_mark_eV": -0.7}, "I 5p": {"electrons_per_atom": 5.7, "centre_eV": -4.07, "lower_mark_eV": -4.5, "upper_mark_eV": -3.7}}, "shares_within_0.3_eV_of_the_valence_band_top_percent": {"Bi 6p": 63, "Ba 5d": 32, "P 3p": 1, "I 5p": 1, "the rest": 3}, "shares_within_0.3_eV_of_the_conduction_band_bottom_percent": {"Ba 5d": 93, "I 5p": 1, "P 3p": 1, "Bi 6p": 1, "the rest": 5}, "shares_of_the_highest_filled_state_percent": {"Bi 6p": 67, "Ba 5d": 28, "I 5p": 3, "the rest": 2}, "shares_of_the_lowest_empty_state_percent": {"Ba 5d": 96, "the rest": 4}}, "ground_state": {"method": "r²SCAN+rVV10", "program": "our DFT code", "energy_above_hull_meV_per_atom": 13, "magnetic_order": "none"}, "notes_on_the_results": {"notes": ["The highest energy at which Ba 5p holds most of the states is −13.06 eV, and the next band begins 3.80 eV above that."]}, "run_times": {"this_property": ["Our DFT code, r²SCAN+rVV10 single point with density of states, 2 runs (12 atoms, 108 k-points, 864-point k-mesh for the density of states): 59 s to 2.0 min each on 16 vCPUs.", "Of these, the runs added for the analysis of the shells (methods run: r²SCAN+rVV10) used 33 vCPU-minutes.", "Of these, the runs added for the analysis of the band edges (methods run: r²SCAN+rVV10) used 16 vCPU-minutes.", "A calculation may also rest on runs that weren't added for it."]}}